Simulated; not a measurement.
{"formula": "La7MnBr12", "space_group": "P-1", "property": "band gap", "method": {"name": "HSE06, without phonons or spin–orbit coupling", "program": "dft", "known_error": "In our tests HSE06 left no gap in two magnets that are measured to have one of about 1 eV or more."}, "notes": ["The calculation keeps the crystal's symmetry, so it could miss a gap that needs orbitals or charges to order, or atoms to pair.", "The remaining notes are on the crystal's structure and ground state.", "Without a U, r²SCAN+rVV10 can turn an insulating oxide or halide with moments into a metal.", "r²SCAN+rVV10 can give a metal moments that are too large, or that the real one lacks, and can choose the wrong order."], "caution": "Some of these results are doubtful; see the notes after them.", "structure": {"cell": {"a": 9.461, "b": 9.558, "c": 16.556, "alpha": 93.18, "beta": 93.55, "gamma": 107.4}, "sites": [["La", "2i", 0.0996, 0.3115, 0.9807], ["La", "2i", 0.128, 0.0471, 0.1625], ["La", "2i", 0.2359, 0.5231, 0.5557], ["La", "2i", 0.239, 0.2374, 0.7606], ["La", "2i", 0.2691, 0.9775, 0.9425], ["La", "2i", 0.3643, 0.451, 0.3344], ["La", "2i", 0.4001, 0.1867, 0.5156], ["Mn", "1a", 0, 0, 0], ["Mn", "1h", 0.5, 0.5, 0.5], ["Br", "2i", 0.0468, 0.7146, 0.1971], ["Br", "2i", 0.0671, 0.4589, 0.3876], ["Br", "2i", 0.1063, 0.1909, 0.5858], ["Br", "2i", 0.1514, 0.9096, 0.7591], ["Br", "2i", 0.1873, 0.6484, 0.9613], ["Br", "2i", 0.2328, 0.3819, 0.1553], ["Br", "2i", 0.2698, 0.1172, 0.3411], ["Br", "2i", 0.3083, 0.8499, 0.5346], ["Br", "2i", 0.3459, 0.5641, 0.7385], ["Br", "2i", 0.4088, 0.3153, 0.9233], ["Br", "2i", 0.4292, 0.04, 0.113], ["Br", "2i", 0.474, 0.7827, 0.3037]], "relaxed_in": "r²SCAN+rVV10", "starting_structure": "a calculated one from the Alexandria database"}, "values": {"band_gap_eV": 0.0}, "ground_state": {"method": "r²SCAN+rVV10", "program": "dft", "energy_above_hull_meV_per_atom": 59, "band_gap_eV": 0.0, "magnetic_order": "ferrimagnetic", "kind_of_order_is_decided_in_this_method": false}, "notes_on_the_results": {"notes": ["The bands touch, cross or nearly do, so any gap is under 0.05 eV.", "The band edges aren't followed once the gap has closed, so how far the bands overlap or have crossed is unknown.", "It isn't counted as a half-metal in HSE06: the majority spin has a gap of 0.43 eV, but the Fermi level lies at or beyond its lower edge.", "HSE06's state is the lower of two that were found with the d or f orbitals filled differently, by 53 meV per atom.", "The remaining notes are on the crystal's structure and ground state.", "The crystal's relaxation began in space group R-3 with 20 atoms in the primitive cell, and didn't keep that symmetry.", "The magnetic order is undecided, since the orders that were compared may have ended in different structures or states.", "Against the structure on which the magnetic orders were first compared, the lowest one's relaxation shifts atoms by up to 0.23 Å."]}, "run_times": {"this_property": ["HSE06 single point with band energies (40 atoms, 4 k-points, bands at 6 k-points, spin-polarised): 79 min on 32 vCPUs (Intel Xeon).", "PBEsol+U single point, 2 runs (40 atoms, 4 k-points, spin-polarised): 25 to 27 s each on 16 vCPUs (Intel Xeon).", "PBEsol+U search for the lowest filling of the orbitals (40 atoms, 4 k-points, spin-polarised, light settings): 49 s on 16 vCPUs (Intel Xeon).", "HSE06 single point with band energies (40 atoms, 4 k-points, bands at 6 k-points, spin-polarised): 7.3 min on 32 vCPUs (Intel Xeon).", "Together these used 46 vCPU-hours."]}}